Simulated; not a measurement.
{"film": "amorphous In–Ga–Zn oxide (In:Ga:Zn = 3:2:1)", "defect": "one added Cl", "series": "Added Cl atoms in amorphous In–Ga–Zn oxide (In:Ga:Zn = 3:2:1), from site to site", "method": "Plane-wave PAW DFT in our DFT code, at the one k-point (¼, ¼, ¼) and at the film's own fixed lattice. r²SCAN found the structures, with the middle of a smooth cutoff at 330 eV in the searches and then at 540 eV. HSE06, DD-PBE0 and HISS are single points at those structures, at 510 eV. DD-PBE0 has 1/ε∞ = 0.267 of exact exchange, by the film's calculated ε∞, and HISS is a double range-separated hybrid. An even number of electrons was relaxed without spin, and then tested for a lower magnetic state in r²SCAN, but not in the hybrids. \"HSE06, relaxed\" is no single point, but has each structure converged again in HSE06. At each charge DFT relaxed starting structures about the site. Where a first round of those gave a form of the wanted sort, with an even number of electrons, a learned potential proposed more. The lowest form of that sort was taken, which needn't be the lowest in the cell. Where hops were searched, it then settled, step by step, into any lower minimum that it reaches with its charge kept, either over less than 0.2 eV or, if that minimum is no hop away, by a way no higher than its lowest hop. The film wasn't annealed about it. Only the ion Cl⁻ was searched, between the film's atoms or in the place of an O that it pushes out. The first starts lay within about 3.5 Å of the chosen O, and were followed wherever they relaxed to. A formation energy has the Fermi level at the same method's conduction edge, counts Cl from ½Cl₂ at rest, and has Kumagai and Oba's correction for a charge's images. The edges are from a 2×2×2 mesh through Γ. Electrons that spread over more than a quarter of the atoms are the band's, and give no value. Atoms' charges and spins, lengths and harmonic wavenumbers are r²SCAN's, the last with all but the defect's own atoms held. A free energy adds the ideal gases, those atoms' modes and an O₂'s spin states, less the chosen O's three modes for each O of the film that those atoms include or replace, and no other change in the film's vibrations or edges. To see whether the glass itself had relaxed, each of r²SCAN's forms was undone and relaxed, which can miss a gain. A form one hop away wasn't, and may include one. It's the end of a hop that was recorded, and others may end lower. In, Ga and Zn count as bonded to O, F or N within 2.65, 2.35 and 2.5 Å, and to Cl within 0.35 more. Two anions are bonded within 2.1 Å, or 2.3 with Cl. A metal's count of O leaves out an added O₂. Its bond to O is broken or made if it passes that length by 0.15 Å on both sides. Coordinates are in Å from the middle of the defect's anions, or from the O that has most of a lone hole, as are a form's distances to the chosen site and to other forms. The film's change leaves out any atom that is added or taken out, with its bonds.", "film's_making": "The film is modelled by 8 cubic, periodic and stoichiometric cells of 174 atoms, with no surface and no hydrogen of their own. A learned potential cooled each from a melt, at 10 K/ps from 1,900 to 700 K, at no pressure. r²SCAN relaxed the cells to zero pressure, though a cube keeps a shear stress of about 1 GPa, and aged them: it put a vacancy (neutral, and +2) or a proton at each O, or a hydride beside each metal atom, relaxed, undid that and relaxed again, and kept any form that was over 0.04 eV lower with no O–O or metal–metal bond. A wider search can still find lower ones. A sputtered or ALD film isn't made so, and its structure may differ.", "known_errors": "At 30 sites of ten such defects in three compositions, r²SCAN's search was repeated with up to twice the starts and other random shakes. Of their 55 forms, 51 kept their energy within 0.05 eV. The other four differed by 0.3 to 0.5 eV (20 to 35% of r²SCAN's mean gap), two each way, so a search can miss a lower form. In cells four times as large, relaxed again in r²SCAN at the lower cutoff and with no new search, 55 formation energies moved by 0.13 eV, and 39 levels by 0.12 (root mean squares; both about 9% of that gap). Those of charged added O, of two holes and of two trapped electrons moved by up to 0.5. At the same structures, 16 r²SCAN levels differed in VASP by 0.04 eV, and 47 formation energies by 0.08 (root mean squares; 3 and 6% of that gap).", "lab_check": "No energy or level of this defect in an amorphous film was compared with a measurement, so those and their trends with composition are unchecked. In crystals, the enthalpies of making ZnCl₂, GaCl₃ and InCl₃ from their metals' oxides and Cl₂, with O₂ given off, were compared with measured ones, at 298 K and with r²SCAN's harmonic modes. HSE06's were 0.06 eV off for each Cl (a root mean square; 25% of these small enthalpies), within our bar of 0.2 eV, r²SCAN's 28%, DD-PBE0's 24% and HISS's 9%. HSE06's changes between metals were off by 12% of the measured changes, within our bar of 50%. None has dispersion, which would lower these open crystals, so errors may cancel there. HSE06's gap of amorphous InGaZnO₄ is 21% under measured ones, and DD-PBE0's and HISS's are 8 to 9% over.", "cell": {"atoms": "In36 Ga24 Zn12 O102", "side_Å": 13.09, "film's_density_g/cm³": 6.15}, "site": "cell 6, site 150, an O that was chosen at random, apart from its cell's others", "cell's_gap_eV": {"r²SCAN": 1.32, "HSE06": 2.42, "DD-PBE0": 3.28, "HISS": 3.38, "HSE06, relaxed": 2.48}, "calculated_static_permittivity_in_the_correction": 14.0, "charges": [{"charge": "−1", "starting_structures": "45", "it_is": "a chloride ion", "its_anions": [{"atom": "Cl", "its_metals_(and_how_many_O_each_has)": "In at 2.48 Å (5 O), In at 2.60 Å (5 O), In at 2.77 Å (5 O)", "Bader_charge_e": -0.69}], "from_the_chosen_site_Å": 4.88, "film's_change": {"furthest_move": "O by 1.15 Å", "move_over_0.5_Å": "5 O and 1 In", "bonds_broken": "2 In–O and 1 Zn–O", "bonds_made": "2 In–O and 1 Ga–O"}, "atoms_within_3.5_Å_xyz": "Cl 0.00 0.00 0.00; In 2.37 0.35 0.66; In -1.06 -2.10 -1.10; O -2.48 -0.62 -0.85; In -2.03 1.47 -1.19; O 1.26 0.82 2.41; O -0.80 2.90 -0.17; O 0.02 -1.23 -2.80; O 2.73 -0.09 -1.37; O -1.27 -1.14 2.61; In -2.88 -0.67 1.39; O -2.84 1.46 0.92; O 0.86 -3.10 -0.91; O 2.61 -1.84 1.05; Ga -0.16 0.15 3.38", "its_own_atoms'_wavenumbers_cm⁻¹": [332, 198, 135], "formation_energy_eV": {"r²SCAN": -0.62, "HSE06": -0.49, "DD-PBE0": -0.89, "HISS": -1.0, "HSE06, relaxed": -0.54}, "of_which_the_images'_correction_in_r²SCAN_eV": 0.1, "to_add_for_a_free_energy_eV": {"against": "1 bar of Cl₂"}}], "notes": ["At charge −1, this is the form into which it settled while its hops were searched, 0.05 eV under the first search's lowest in r²SCAN."], "note_on_the_runs": "A run of rough relaxations has up to four, with the time of all and the steps of the longest.", "run_times": ["rough r²SCAN relaxations of a search, in our DFT code, 15 runs (174 to 175 atoms): 86 to 1,124 s each on 4 vCPUs (AMD EPYC, Intel Xeon).", "relaxations with a learned potential, and not DFT (175 atoms): 8 s on one shared H100.", "r²SCAN relaxation and single point, in our DFT code, 3 runs (174 to 175 atoms): 179 to 269 s each on 8 vCPUs (AMD EPYC, Intel Xeon).", "single points in HSE06, DD-PBE0, HISS, with the search for lower states, in our DFT code (175 atoms): 852 s on 16 vCPUs (AMD EPYC).", "HSE06 relaxation and single point, in our DFT code (175 atoms): 492 s on 16 vCPUs (AMD EPYC).", "r²SCAN force constants by finite differences, in our DFT code, 3 runs (174 to 175 atoms): 167 to 458 s each on 8 vCPUs (AMD EPYC, Intel Xeon).", "the molecule Cl₂ in each method, with its modes, in our DFT code (2 atoms): 168 s on 8 vCPUs (AMD EPYC).", "single points in HSE06, DD-PBE0, HISS, with the search for lower states, in our DFT code (175 atoms): 65 s on one H100.", "HSE06 relaxation and single point, in our DFT code (175 atoms): 24 s on one H100.", "rough r²SCAN relaxations of a search, in our DFT code (174 atoms): 59 s on 8 vCPUs (AMD EPYC).", "single points in HSE06, DD-PBE0, HISS, with the search for lower states, in our DFT code (174 atoms): 38 s on one H200.", "HSE06 relaxation and single point, in our DFT code (174 atoms): 22 s on one H200.", "single points in r²SCAN, HSE06, DD-PBE0, HISS, with the search for lower states, in our DFT code (174 atoms): 124 s on one H200.", "single points in HSE06, with the search for lower states, in our DFT code (174 atoms): 36 s on one H200."]}